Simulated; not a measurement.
{"formula": "Sr5CrN5", "space_group": "C2/m", "property": "band gap under pressure", "method": {"name": "r²SCAN, from cells of slightly less and more volume with the shape and atoms relaxed, at 0 K", "program": "dft", "known_error": "In our tests of r²SCAN on nine mostly stiff crystals without moments, the gap's dE/d ln V was on average 1.0 eV from the measured one and its dE/dP 7 meV per GPa, though a soft crystal's error per GPa can be many times that."}, "caution": "Some of these results are doubtful; see the notes after them.", "values": {"gap_slope_with_pressure_meV_per_GPa": 3.1, "gap_slope_with_log_volume_eV": -0.15, "least_direct_gap_slope_with_log_volume_eV": -0.39, "hydrostatic_bulk_modulus_GPa": 47.6}, "structure": {"cell": {"a": 10.031, "b": 11.181, "c": 8.948, "beta": 110.74}, "sites": [["Sr", "4i", 0.0748, 0, 0.1969], ["Sr", "4i", 0.337, 0, 0.0097], ["Sr", "4i", 0.3901, 0, 0.6137], ["Sr", "8j", 0.1728, 0.2687, 0.7586], ["Cr", "4g", 0, 0.243, 0], ["N", "4i", 0.3423, 0, 0.3147], ["N", "8j", 0.0663, 0.3333, 0.1691], ["N", "8j", 0.1326, 0.1495, 0.9855]], "relaxed_in": "r²SCAN", "starting_structure": "a guess, made by putting other elements into another crystal's structure, and relaxing or resizing it with learned potentials"}, "ground_state": {"method": "r²SCAN", "program": "dft", "energy_above_hull_meV_per_atom": 2, "band_gap_eV": 0.35, "magnetic_order": "none"}, "notes_on_the_results": {"notes": ["With 1% less and more volume (steps of 0.01 in ln V), and the shape and atoms relaxed, the pressure changes by +0.48 and −0.47 GPa, which is a bulk modulus of 47.6 GPa. Each 1% of volume changes a by 0.31%, b by 0.21% and c by 0.50%, and the angles too.", "The r²SCAN gap changes by +1 meV when squeezed and by −1 meV when stretched, so dE/d ln V is −0.15 eV and dE/dP is 3.1 meV per GPa.", "The least direct gap changes by +4 meV when squeezed and by −4 meV when stretched, so its dE/d ln V is −0.39 eV and its dE/dP is 8.2 meV per GPa.", "A slope of under 1 eV in the volume is within the method's error, so even its sign is unsure.", "The remaining notes are on the crystal's structure and ground state.", "In r²SCAN, a gap as narrow as this crystal's is often half the real one, or less."]}, "run_times": {"this_property": ["r²SCAN relaxation in a fixed cell, 7 runs (22 atoms, 100 k-points): from 28 s (1 step) to 77 s (5 steps) on 16 vCPUs (Intel Xeon), summing to 5.8 min.", "r²SCAN single point with band energies, 3 runs (22 atoms, 45 k-points, bands at 54 k-points): 19 to 38 s each on 16 vCPUs (Intel Xeon), summing to 88 s.", "Together these used 1.9 vCPU-hours."]}}